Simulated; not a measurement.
{"property": "capture of carriers at a defect's level", "host": "polar orthorhombic HfO₂", "formula": "HfO2", "space_group": "Pca2_1", "defect": "Ti on a site of Hf", "symbol": "Ti_Hf", "level": "(+2/+1)", "series": ["Capture at the levels of Ti_Hf in polar orthorhombic HfO₂", "Capture at the (+2/+1) level of Ti_Hf in polar orthorhombic HfO₂, alone and with a neighbouring defect", "Capture at the (+2/+1) level of defects on a site of Hf in polar orthorhombic HfO₂", "Capture at the (+2/+1) level of Ti on a cation's site, in several hosts"], "method": "Every value is calculated by DFT, and not measured, in our plane-wave PAW DFT code. Each is under its method's name: the screened hybrid HSE06; DD-r²SCAN, which is r²SCAN with a share of 1/ε∞ = 0.212 of unscreened exact exchange; the middle-range hybrid HISS; or plain r²SCAN, whose gap is too narrow. The cell has 144 sites, on r²SCAN's lattice, with one mean-value k-point and smooth cutoffs centred on 510 eV (HSE06 and HISS) and 540 eV (DD-r²SCAN and r²SCAN). Each charge's start came from a search of many sites, shapes and spins in r²SCAN and HSE06, on an earlier build. HSE06 relaxed those starts. To find two states that a downhill path joins, one charge's structure is then given the other charge and relaxed. Each method relaxed both states at those spins, and followed each along the line through the minima, with closed shells kept unpolarised. Lower electronic states were searched for at both minima's structures, and not at the other points. The points take a looser SCF tolerance than the default, which moved a test's energy by under 0.2 meV. Where the carrier leaves its orbital on the defect, the difference of the two curves is extended as a straight line. Levels have Kumagai and Oba's correction (Phys. Rev. B 89, 195205), and count from that method's own band edges. The ions beyond the cell are added, as a second vibration that a point charge displaces, to the relaxation energies, Huang–Rhys factors, light, barriers and cross-sections. Cross-sections follow Alkauskas, Yan and Van de Walle (Phys. Rev. B 90, 075202), on each method's anharmonic curves. All take HSE06's electron–phonon coupling with the bands within 26 meV of the edge, uncorrected for the cell's charge, and a point charge's Sommerfeld factor at HSE06's harmonic mean mass. That analysis is by our own code. There is no spin–orbit coupling, dispersion term, vibrational entropy or narrowing of the gap by vibrations.", "lab_check": {"result": "This kind missed most of the marks that were set before it was compared with measurements. Only its levels passed. The figures are HSE06's, mostly for Si, Ge and GaN, and no gate oxide or silicon nitride was checked.", "levels": "Passed in HSE06 and DD-r²SCAN, and missed in the other two. 55 of 57 were found, and missed by 0.13 eV on average (10% of the gap), and by up to 0.67. DD-r²SCAN's missed by 0.13, HISS's by 0.18 and r²SCAN's by 0.28. Differences within a host missed by 0.14 eV, which is 90% of their mean size, though those over 0.2 eV had the right sign in 93% of pairs. The only three in oxides (Ga₂O₃ and ZnO) were all about 0.4 eV too shallow (34 to 71% of their depth). HSE06's gaps of GaN and AlN are 8% too narrow, and the other hybrids' 5 to 16% too wide. Oxides' gaps may be further off.", "relaxation_energies": "Missed. 20 were too large by 0.17 eV on average (53% of the measured mean), as an offset and not a factor, and the other hybrids' were larger still. In GaN about 0.07 eV of that comes from how the measured ones are defined. Changes within a host were good to 28%, and those over 0.1 eV had the right sign in 96% of pairs. Ten phonon energies were 37% too low, largely as they leave out the ions beyond the cell.", "light": "Missed. All 16 energies were too low, by 0.45 eV on average (17%; DD-r²SCAN's missed by 12% and HISS's by 11%) and by up to 1.3 in ZnO, though changes over 0.2 eV within a host all had the right sign. Ten widths in GaN were within 11% on average, but their order was unreliable.", "cross_sections": "Missed badly. 30 of 44 got a value. The 16 that release under three times their relaxation energy were off by a median factor of 10, and by up to 10⁵. The other 14 were off by a median factor of about 6,000, and by up to 10¹⁰ or more, nearly all too low, as were all 7 at attractive centres.", "barriers": "Missed. The cross-sections' own had a value for only 11, which missed by 0.02 eV on average, or as much as their size. Of the 16 classical barriers on the curves, 8 were under 0.1 eV, and the rest were 0.12 to 2.3 eV. So a high barrier or a small cross-section here doesn't show that the real capture is slow."}, "known_error": "A random sample, of 69 levels of 25 defects, was repeated in HSE06 in a cell about twice as large, at one k-point. In gaps over 2 eV the levels moved by 0.3% of the gap on average, the relaxation energies by 1.5% of their mean and the barriers by 5% of theirs. In narrower gaps those were 1.3%, 7% and 27%, the last mostly in a few cases. Cross-sections typically moved under twofold, but at worst by over 10⁵ (in Ge). By the later, fuller set of those repeats, about one in nine distances between the minima, and one in seven Huang–Rhys factors, moved by 10% or more. Searching 26 crossings in all coordinates changed their barriers by about 20% of their mean, and lowered 5 by over 0.1 eV. In a small cell, VASP's HSE06 repeated 172 sums of the two relaxation energies to 0.3% of their mean in the wider gaps, and to 0.5% in the narrower. In one more it ended in another electronic state, and was 55% higher. A barrier that rests on an extended curve is rough. Searching 61 defects again, with three times the random moves, found a lower state at 7 of their 183 stable charges (4%).", "definitions": "Q is the mass-weighted distance along the straight line from the higher charge's minimum (x = 0) to the lower's (x = 1). A charge's relaxation energy is its energy at the other's structure above its own minimum. Its phonon energy is from the cell's curvature along Q about that minimum, and its Huang–Rhys factor counts the phonons in its relaxation. A barrier on the curves is the least classical energy at which the two states meet, with the carrier at its band's edge. Tunnelling or a crossing off the line can make a real activation energy far lower, and a repulsive centre's field adds to it. Marcus's is (released − λ)²/4λ, for the mean relaxation energy λ, where the two are within twofold. A capture is inverted if it releases more than the final charge's relaxation energy. Light's energies are vertical ones, between the level and that band's edge. They're given where they lie in the gap and both charges keep the carrier on the defect, and don't show that it glows. A width is at half height, for a Gaussian. It takes one vibration along the line for all those in the cell, and so is narrower than they would give wherever soft and stiff ones both take part. A cross-section is for direct capture by many phonons alone, into one final structure, and is the coefficient over √(3kT/m), with the density-of-states mass. It leaves out capture through excited or hydrogen-like states, other vibrations, Auger capture and light, so a real one can be far larger. The carrier is taken to be in its band, though many oxides trap holes by themselves. A host's atom between the sites, with an empty site beside it, has sometimes just swung aside by about 1 Å, with its bonds whole. A small v is a vacancy.", "notes_with_values_in_HSE06_unless_they_name_another_method": ["Some of these results are doubtful; see the notes after them."], "band_gap_eV": {"HSE06": 6.09, "DD-r²SCAN": 6.88, "HISS": 6.97, "r²SCAN": 4.94}, "level_above_valence_band_eV": {"HSE06": 0.43, "DD-r²SCAN": 0.86, "HISS": 0.93, "r²SCAN": -0.24}, "distance_between_the_minima_u½Å": {"HSE06": 3.48, "DD-r²SCAN": 3.6, "HISS": 3.63, "r²SCAN": 2.84}, "longest_move_of_an_atom_Å": {"HSE06": 0.17, "DD-r²SCAN": 0.19, "HISS": 0.21, "r²SCAN": 0.14}, "part_of_each_relaxation_energy_from_ions_beyond_the_cell_eV": 0.29, "states": [{"charge": 2, "net_spin_μB": 2, "structure_in_HSE06": "One Ti lies on a 7-fold site of Hf, with 7 O at 1.90 to 2.25 Å.", "relaxation_is_a_rough_one_from_an_extended_curve_in": "HSE06, DD-r²SCAN and r²SCAN", "relaxation_energy_eV": {"HSE06": 1.12, "DD-r²SCAN": 1.29, "HISS": 1.44, "r²SCAN": 0.78}, "phonon_energy_meV": {"HSE06": 26, "DD-r²SCAN": 26, "HISS": 28, "r²SCAN": 21}, "Huang_Rhys_factor": {"HSE06": 36.0, "DD-r²SCAN": 41.0, "HISS": 45.0, "r²SCAN": 27.0}}, {"charge": 1, "net_spin_μB": 1, "structure_in_HSE06": "One Ti lies on a 7-fold site of Hf, with 7 O at 1.89 to 2.26 Å.", "relaxation_energy_eV": {"HSE06": 1.3, "DD-r²SCAN": 1.39, "HISS": 1.47, "r²SCAN": 0.95}, "phonon_energy_meV": {"HSE06": 27, "DD-r²SCAN": 28, "HISS": 29, "r²SCAN": 28}, "Huang_Rhys_factor": {"HSE06": 41.0, "DD-r²SCAN": 43.0, "HISS": 45.0, "r²SCAN": 27.0}}], "electron_capture": {"reaction": "Ti_Hf(+2) + e⁻ → Ti_Hf(+1)", "centre": "attractive", "energy_released_eV": {"HSE06": 5.66, "DD-r²SCAN": 6.02, "HISS": 6.04, "r²SCAN": 5.17}, "barrier_rests_on_an_extended_curve_in": "HSE06, DD-r²SCAN, HISS and r²SCAN", "barrier_on_the_curves_eV": {"HSE06": "over 2.5", "DD-r²SCAN": "over 2.5", "HISS": "over 2.5", "r²SCAN": "over 2.5"}, "Marcus's_barrier_eV": {"HSE06": "over 2.5", "DD-r²SCAN": "over 2.5", "HISS": "over 2.5", "r²SCAN": "over 2.5"}, "emitted_light_eV": {"HSE06": 4.35, "DD-r²SCAN": 4.63, "HISS": 4.56, "r²SCAN": 4.23}, "its_width_at_0_K_eV": {"HSE06": 0.52, "DD-r²SCAN": 0.53, "HISS": 0.55, "r²SCAN": 0.46}, "doubts_on_the_cross_section": "In HSE06 the capture releases over three times its relaxation energy, where one vibration gives far too little, and other routes usually take over. An attractive centre often captures much faster through its hydrogen-like states.", "direct_multiphonon_cross_section_at_300_K_cm²": {"HSE06": "under 1e-24", "DD-r²SCAN": "under 1e-24", "HISS": "under 1e-24", "r²SCAN": "under 1e-24"}, "in_HSE06": {"coupling_eV_per_u½Å": 0.0045, "coupling_taken_at": "Ti_Hf(+2)", "Sommerfeld_factor_at_300_K": 20.0}}, "hole_capture": {"reaction": "Ti_Hf(+1) + h⁺ → Ti_Hf(+2)", "centre": "repulsive", "energy_released_eV": {"HSE06": 0.43, "DD-r²SCAN": 0.86, "HISS": 0.93, "r²SCAN": -0.24}, "barrier_rests_on_an_extended_curve_in": "DD-r²SCAN and r²SCAN", "barrier_on_the_curves_eV": {"DD-r²SCAN": 0.04, "HISS": 0.05}, "Marcus's_barrier_eV": {"HSE06": 0.13, "DD-r²SCAN": 0.04, "HISS": 0.05, "r²SCAN": 0.35}, "absorbed_light_that_frees_the_carrier_eV": {"HSE06": 1.73, "DD-r²SCAN": 2.25, "HISS": 2.4, "r²SCAN": 0.71}, "direct_multiphonon_cross_section_at_300_K_cm²": {"HSE06": 4.5e-18, "DD-r²SCAN": 1.2e-16, "HISS": 7.7e-17, "r²SCAN": 2.7e-22}, "its_range_among_the_hybrids_in_decades": 1.4, "in_HSE06": {"coupling_eV_per_u½Å": 0.035, "coupling_taken_at": "Ti_Hf(+2)", "Sommerfeld_factor_at_300_K": 0.0097, "coefficient_at_300_K_cm³_per_s": 2.8e-11, "cross_section_cm²": {"150 K": 1.3e-19, "450 K": 2.3e-17}, "its_activation_energy_near_300_K_eV": 0.12}}, "agreement_between_methods": {"the_level_lies": {"in the gap's lower half": "HSE06, DD-r²SCAN and HISS", "outside the gap": "r²SCAN"}, "the_lower_barrier_on_the_curves_is": {"the hole's": "HSE06, DD-r²SCAN, HISS and r²SCAN"}, "the_electron's_capture_is": {"inverted": "HSE06, DD-r²SCAN, HISS and r²SCAN"}, "the_hole's_capture_is": {"not inverted": "HSE06, DD-r²SCAN, HISS and r²SCAN"}, "range_of_λ_among_the_hybrids_as_percent_of_its_mean": 18}, "atoms_in_HSE06": {"orbital_that_takes_the_carrier": "By Löwdin's projections at x = 0.5 and one k-point, which can make like atoms differ, it has 67% on O7 (mostly p) and 7% on O9 (mostly p), and 4% on the half of the atoms that is furthest from the defect.", "bonds_and_near_distances_that_change_most_Å_from_+2_to_+1": ["O7–Ti1 2.248 → 2.063", "O5–Ti1 2.076 → 2.258", "O7–Hf1 2.281 → 2.137", "Hf2–O10 2.131 → 2.258", "O7–Hf2 2.173 → 2.050", "O9–Hf3 2.223 → 2.150"], "columns": "atom | place at x = 0, in Å from the defect's middle | move to x = 1, in Å | moments at x = 0 and 1, in μB | Bader charges likewise", "nearest_atoms": ["Ti1 | 0.00 0.00 0.00 | -0.02 0.09 0.15 | -0.03 -0.03 | 2.43 2.44", "O1 | 0.60 1.67 -0.67 | -0.01 0.01 0.02 | 0.46 0.36 | -1.02 -1.09", "O2 | -1.02 -1.13 -1.19 | 0.01 0.05 0.04 | 0.00 0.00 | -1.33 -1.35", "O3 | 1.26 -0.72 1.28 | 0.04 -0.03 0.00 | 0.03 0.00 | -1.32 -1.33", "O4 | -1.58 1.22 -0.57 | -0.07 0.03 -0.04 | 0.50 0.56 | -1.05 -1.00", "O5 | 1.52 -0.78 -1.18 | 0.05 -0.02 -0.01 | 0.01 0.00 | -1.35 -1.36", "O6 | -1.25 -1.10 1.29 | 0.00 -0.04 0.02 | 0.00 0.00 | -1.36 -1.36", "O7 | -0.52 1.21 1.82 | -0.01 -0.06 0.02 | 0.79 0.00 | -0.82 -1.34", "O8 | 2.03 1.92 1.88 | 0.04 -0.01 0.00 | 0.03 0.00 | -1.36 -1.38", "Hf1 | -2.36 0.15 2.63 | 0.07 0.07 -0.04 | 0.00 0.00 | 2.78 2.79", "Hf2 | 0.38 3.02 2.64 | -0.07 -0.15 -0.04 | 0.01 0.00 | 2.78 2.79", "O9 | -3.09 1.87 1.86 | -0.08 0.03 0.01 | 0.06 0.01 | -1.36 -1.38", "O10 | 1.58 4.27 3.87 | -0.01 -0.02 -0.01 | 0.00 0.00 | -1.39 -1.39", "Hf3 | -4.92 2.89 2.61 | -0.01 0.00 -0.01 | 0.00 0.00 | 2.79 2.79"]}, "curves_in_HSE06": {"columns": "x | Q in u½Å | the cell's energy in eV above its own minimum, of Ti_Hf(+2) | of Ti_Hf(+1). Brackets mark a point that the curve leaves out, as one charge's electrons are changing their state there or before it, and a dash one that wasn't obtained.", "points": ["-1.59 | -5.51 | 2.611 | –", "-1.18 | -4.09 | 1.408 | –", "-0.78 | -2.71 | 0.607 | (2.402)", "-0.39 | -1.35 | 0.147 | 1.909", "0.00 | 0.00 | 0.000 | 1.010", "0.25 | 0.87 | 0.059 | 0.576", "0.50 | 1.74 | 0.228 | 0.260", "0.75 | 2.61 | 0.484 | 0.066", "1.00 | 3.48 | (0.672) | 0.000", "1.36 | 4.75 | (0.804) | 0.149", "1.73 | 6.01 | (1.240) | 0.615", "2.08 | 7.24 | (2.012) | 1.418", "2.44 | 8.48 | (3.181) | 2.623"]}, "host_crystal": {"primitive_cell_Å": ["0.0000 5.0301 0.0000", "0.0000 0.0000 5.0588", "5.2461 0.0000 0.0000"], "supercell_matrix": [[-2, 1, -1], [1, -2, -1], [-1, -2, 1]], "nearest_image_Å": 12.4, "means_over_directions_in_r²SCAN": {"optical_permittivity": 4.71, "static_permittivity": 21.6, "mean_longitudinal_optical_phonon_meV": 81}, "masses_of_one_band_and_valley_in_HSE06": {"electron": {"density_of_states": 1.9, "harmonic_mean": 1.8}, "hole": {"density_of_states": 3.5, "harmonic_mean": 1.9}}}, "notes_on_the_results": {"notes_with_values_in_HSE06_unless_they_name_another_method": ["The search for starts, in HSE06 or r²SCAN, met a state well under its own lowest Ti_Hf(+2), at this charge or another, in which the host had rearranged further or another defect had formed. That state wasn't taken as a start.", "The search for starts, in HSE06 or r²SCAN, met a state well under its own lowest Ti_Hf(+1), at this charge or another, in which the host had rearranged further or another defect had formed. That state wasn't taken as a start.", "In r²SCAN the level lies outside the gap, so one of the two charges would give up its carrier to a band.", "With no defect, this host traps two holes in HSE06 as an O–O bond, and this level is little deeper than that, if at all. "]}, "run_times": ["HSE06 relaxation and search for lower electronic states in our DFT code, 3 runs (144 atoms): 33 to 42 s each on one H200.", "HSE06 in our DFT code: both charges' relaxations, the points of both curves, and the searches for lower electronic states (144 atoms): 334 s on one H100.", "HSE06 relaxation of the perfect supercell, and band edges in the primitive cell, in our DFT code (144 atoms): 20 s on one H200.", "HSE06 electron–phonon couplings with the band edges in our DFT code (144 atoms): 142 s on one H100.", "DD-r²SCAN in our DFT code: both charges' relaxations, the points of both curves, and the searches for lower electronic states (144 atoms): 466 s on one H100.", "DD-r²SCAN relaxation of the perfect supercell, and band edges in the primitive cell, in our DFT code (144 atoms): 23 s on one H200.", "HISS in our DFT code: both charges' relaxations, the points of both curves, and the searches for lower electronic states (144 atoms): 533 s on one H100.", "HISS relaxation of the perfect supercell, and band edges in the primitive cell, in our DFT code (144 atoms): 46 s on one H200.", "r²SCAN in our DFT code: both charges' relaxations, the points of both curves, and the searches for lower electronic states (144 atoms): 2,530 s on 32 vCPUs (Intel Xeon).", "r²SCAN relaxation of the perfect supercell, and band edges in the primitive cell, in our DFT code (144 atoms): 34 s on 32 vCPUs (AMD EPYC)."]}